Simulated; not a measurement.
{"formula": "PtPS4", "space_group": "P-1", "property": "relaxed structure and formation energy", "method": {"name": "r²SCAN+rVV10", "program": "dft", "known_error": "On crystals of molecules or chains in our tests, it missed measured formation enthalpies by 0.07 eV per atom and volumes by 3% on average. Its competing phases and elements may have used one too. Put on one zero, their energies agreed within 0.13 meV per atom in nine of ten, but about one magnetic run in fifty ended in another state."}, "notes": ["The values with spin–orbit coupling rest on a further run, with no atom moved. All the others leave it out.", "The hull is built from a list of measured and predicted phases of these elements, in the same method. Most of those were relaxed by a learned potential and then loosely by DFT, which in a few left the potential's cell as it was.", "In our tests the cohesive energies of 22 transition metals missed by 0.4 eV per atom on average, and a compound carries its elements' errors in proportion.", "The states at the Fermi level are averaged over about 0.1 eV.", "A label such as Pt1 counts that element's sites, in the structure's order.", "The formation energy is relative to fcc Pt, black P (measured enthalpies usually start from red P or else from white P, which lies higher) and orthorhombic S₈.", "Our list of phases has no other structure of this formula, so none was compared."], "caution": "Some of these results are doubtful; see the notes after them.", "values": {"formation_energy_eV_per_atom": -0.213, "energy_above_hull_meV_per_atom": 126, "cohesive_energy_eV_per_atom": 3.88, "band_gap_eV": 0.0, "states_at_fermi_level_per_eV_per_atom": 0.6, "unenhanced_sommerfeld_coefficient_mJ_per_K2_per_mol_of_atoms": 1.4, "density_g_per_cm3": 4.08, "volume_Å3_per_atom": 24.03, "magnetic_order": "none", "formation_energy_with_spin_orbit_eV_per_atom": -0.21, "band_gap_with_spin_orbit_eV": 0.0, "states_at_fermi_level_with_spin_orbit_per_eV_per_atom": 0.6, "dimensions_of_bonding": 1, "is_polar": false, "nearest_neighbours_Å": {"P–S": 2.03, "Pt–S": 2.28}, "neighbours": {"Pt1 and Pt2": "4 S at 2.28 to 2.34 Å [PtS₄ square, angles 84 to 96°]", "P": "4 S at 2.03 to 2.07 Å", "S1, S2, S3 and S4": "1 P at 2.03 to 2.07 Å and 1 Pt at 2.28 to 2.34 Å (P–S–Pt 86 to 89°)"}, "lowest_mixture_of_other_formulas": [{"formula": "P4S10", "space_group": "P-1", "share_of_atoms": 0.5, "formation_energy_eV_per_atom": -0.209, "structure_is_from": "the Materials Project"}, {"formula": "PtS2", "space_group": "P-3m1", "share_of_atoms": 0.464, "formation_energy_eV_per_atom": -0.444, "structure_is_from": "the Materials Project"}, {"formula": "PtP2", "space_group": "Pa-3", "share_of_atoms": 0.036, "formation_energy_eV_per_atom": -0.797, "structure_is_from": "the Materials Project"}], "energy_above_that_mixture_meV_per_atom": 126}, "structure": {"cell": {"a": 5.959, "b": 6.411, "c": 7.67, "alpha": 85.45, "beta": 95.14, "gamma": 82.87}, "sites": [["Pt", "1a", 0, 0, 0], ["Pt", "1h", 0.5, 0.5, 0.5], ["P", "2i", 0.324, 0.787, 0.7727], ["S", "2i", 0.1061, 0.064, 0.7223], ["S", "2i", 0.1904, 0.5434, 0.6551], ["S", "2i", 0.3268, 0.755, 1.0397], ["S", "2i", 0.378, 0.2335, 0.339]], "relaxed_in": "r²SCAN+rVV10", "before_relaxation": {"source": "a calculated one from the Alexandria database", "space_group": "P-1", "cell": {"a": 6.401, "b": 6.749, "c": 8.818, "alpha": 82.46, "beta": 82.79, "gamma": 81.33}, "sites": [["Pt", "1a", 0, 0, 0], ["Pt", "1h", 0.5, 0.5, 0.5], ["P", "2i", 0.2461, 0.7472, 0.7507], ["S", "2i", 0.0411, 0.0131, 0.7339], ["S", "2i", 0.1699, 0.5164, 0.6458], ["S", "2i", 0.2315, 0.7009, 0.9865], ["S", "2i", 0.4558, 0.2382, 0.3664]]}}, "notes_on_the_results": {"notes": ["DFT reaches this structure both by itself and after a learned potential has taken the relaxation's first steps. No distortion of lower symmetry was looked for, except any that an order of spins or orbitals brings, so the crystal may be unstable against one.", "The crystal's relaxation moved far from the starting structure.", "Through its 4 S, each Pt shares edges with 2 P. Through its 4 S, P shares edges with 2 Pt.", "The strongest bonds, judged by their lengths, form chains, and the shortest contact between those is S–S at 3.18 Å.", "No lower state came from starting with parallel or opposed spins."]}, "run_times": {"relaxation_and_ground_state": ["The learned potential PET-MAD, first guess at the structure, which DFT may not use (12 atoms): 10 s on 4 vCPUs (AMD EPYC).", "r²SCAN+rVV10 single point, 13 runs: from 4 s (12 atoms, 120 k-points, light settings) to 24 s (24 atoms, 63 k-points, spin-polarised, light settings) on 16 vCPUs (AMD EPYC), summing to 3.1 min.", "r²SCAN+rVV10 relaxation, 7 runs (12 atoms): from 15 s (144 k-points, 8 steps) to 1.8 min (60 k-points, spin-polarised, 18 steps) on 16 vCPUs (AMD EPYC), summing to 5.2 min.", "r²SCAN+rVV10 single point with band energies (12 atoms, 168 k-points, bands at 399 k-points): 38 s on 16 vCPUs (Intel Xeon).", "r²SCAN+rVV10 single point with density of states (12 atoms, 75 k-points, 600-point k-mesh for the density of states): 11 s on 16 vCPUs (AMD EPYC).", "r²SCAN+rVV10+SOC single point with density of states (12 atoms, 75 k-points, 600-point k-mesh for the density of states): 62 s on 16 vCPUs (AMD EPYC).", "Together these used 2.7 vCPU-hours."]}}